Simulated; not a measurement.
{"formula": "MnCr2S4", "space_group": "Fd-3m", "property": "infrared spectrum", "method": {"name": "r²SCAN, from the harmonic vibrations at Γ and the Born charges, with those charges from Berry phases, and with the electronic permittivity in HSE06", "program": "dft", "known_error": "In our tests of r²SCAN on 200 measured infrared and Raman lines of 41 crystals, half of the frequencies were within 1.6% and nine in ten within 7%, soft ones worst, but no intensity was compared with a measurement; none of those tests was on a magnet."}, "notes": ["In our tests HSE06's electronic permittivity was 5% below the measured one in MnO, and 7 to 25% below PBEsol+U's in four oxides.", "By symmetry, the optical modes are A1g + Eg + 3T2g, seen in Raman spectra alone; 4T1u, seen in infrared spectra alone; and 2A2u + 2Eu + T1g + 2T2u, seen in neither.", "The magnetic order has less symmetry than the atoms, and the modes are averaged over its domains, so any splitting that it causes is left out.", "The lines are at their harmonic, transverse frequencies. Stability away from Γ wasn't calculated. Intensities are areas, averaged over directions and for a mole of the formula as it's written. A relative one has the largest as 100, and is null where symmetry forbids the line. Only the main shares of the kinetic energy are given. A line with no motion named may still stretch bonds.", "The remaining notes are on the crystal's structure and ground state.", "r²SCAN can choose the wrong magnetic order, or give one to a crystal that really has none."], "caution": "The crystal's structure or ground state is in some doubt; see the notes after the results.", "structure": {"origin_choice": 2, "cell": {"a": 10.104}, "sites": [["Mn", "8a", 0.125, 0.125, 0.125], ["Cr", "16d", 0.5, 0.5, 0.5], ["S", "32e", 0.2612, 0.2612, 0.2612]], "relaxed_in": "r²SCAN", "starting_structure": "a measured one from the Crystallography Open Database"}, "values": {"infrared_active_lines": 4, "strongest_line_cm-1": 310, "its_intensity_km_per_mol": 1182, "total_intensity_km_per_mol": 1987, "highest_polar_longitudinal_frequency_cm-1": 390, "lines": [{"frequency_cm-1": 133, "symmetry": "T2u", "relative_intensity": null, "raman_active": false, "kinetic_energy": "Cr 55%, S 45%"}, {"frequency_cm-1": 137, "symmetry": "T1u", "relative_intensity": 3, "raman_active": false, "kinetic_energy": "Mn 47%, S 28%, Cr 25%"}, {"frequency_cm-1": 142, "symmetry": "T2g", "relative_intensity": null, "raman_active": true, "kinetic_energy": "Mn 81%, S 19%"}, {"frequency_cm-1": 206, "symmetry": "Eu", "relative_intensity": null, "raman_active": false, "kinetic_energy": "Cr 74%, S 26%"}, {"frequency_cm-1": 234, "symmetry": "T1g", "relative_intensity": null, "raman_active": false, "kinetic_energy": "S 100%"}, {"frequency_cm-1": 249, "symmetry": "Eg", "relative_intensity": null, "raman_active": true, "kinetic_energy": "S 100%"}, {"frequency_cm-1": 265, "symmetry": "T1u", "relative_intensity": 7, "raman_active": false, "kinetic_energy": "Cr 55%, Mn 30%, S 15%"}, {"frequency_cm-1": 284, "symmetry": "T2g", "relative_intensity": null, "raman_active": true, "kinetic_energy": "S 95%"}, {"frequency_cm-1": 296, "symmetry": "T2u", "relative_intensity": null, "raman_active": false, "kinetic_energy": "S 55%, Cr 45%", "motion": "stretches Cr–S"}, {"frequency_cm-1": 299, "symmetry": "Eu", "relative_intensity": null, "raman_active": false, "kinetic_energy": "S 74%, Cr 26%", "motion": "stretches Cr–S"}, {"frequency_cm-1": 301, "symmetry": "A2u", "relative_intensity": null, "raman_active": false, "kinetic_energy": "Cr 78%, S 22%"}, {"frequency_cm-1": 310, "symmetry": "T1u", "relative_intensity": 100, "raman_active": false, "kinetic_energy": "Cr 52%, S 47%", "motion": "stretches Cr–S"}, {"frequency_cm-1": 345, "symmetry": "T2g", "relative_intensity": null, "raman_active": true, "kinetic_energy": "S 86%", "motion": "stretches Mn–S"}, {"frequency_cm-1": 361, "symmetry": "A2u", "relative_intensity": null, "raman_active": false, "kinetic_energy": "S 78%, Cr 22%", "motion": "stretches Cr–S"}, {"frequency_cm-1": 363, "symmetry": "T1u", "relative_intensity": 58, "raman_active": false, "kinetic_energy": "S 65%, Cr 31%", "motion": "stretches Cr–S"}, {"frequency_cm-1": 372, "symmetry": "A1g", "relative_intensity": null, "raman_active": true, "kinetic_energy": "S 100%", "motion": "stretches Mn–S and Cr–S"}]}, "ground_state": {"method": "r²SCAN", "program": "dft", "energy_above_hull_meV_per_atom": 0, "magnetic_order": "ferrimagnetic"}, "notes_on_the_results": {"notes": ["The Born charges, as means over directions and each element's atoms, are 2.12 for Mn, 2.33 for Cr and −1.70 for S. A flat surface's strongest phonon polariton, at which the permittivity is −1, lies at 386 cm⁻¹.", "The remaining notes are on the crystal's structure and ground state.", "Without a U, the gap in r²SCAN of a compound with moments on an open d shell can be several times too narrow."]}, "run_times": {"this_property": ["r²SCAN finite-difference Γ-point phonons with their ground state (14 atoms, 5×5×5 k-mesh, spin-polarised): 2.4 min on 16 vCPUs (AMD EPYC).", "r²SCAN single point with Berry-phase polarisation (14 atoms, 6×6×6 k-mesh, spin-polarised): 80 s on 4 vCPUs (AMD EPYC).", "r²SCAN single point with Berry-phase polarisation, 8 runs (14 atoms, 6×6×6 k-mesh, spin-polarised): 75 s to 2.4 min each on 16 vCPUs (AMD EPYC), summing to 14 min.", "HSE06 single point (14 atoms, 3×3×3 k-mesh, spin-polarised): 32 s on 16 vCPUs (AMD EPYC).", "HSE06 DFPT permittivity and Born charges with their ground state (14 atoms, 3×3×3 k-mesh, 6×6×6 k-mesh for the field's response in a reduced basis, 2×2×2 k-mesh for the exact exchange in that response, spin-polarised): 12 min on 32 vCPUs (AMD EPYC).", "Together these used 11 vCPU-hours."]}}